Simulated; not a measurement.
{"material": "amorphous SiO₂/largely crystalline HfO₂ with an oxide layer of 75% Ra and 25% Y", "family": "dipole layers between amorphous silica and largely crystalline hafnia", "design": {"dopant": "Ra", "codopant": "Y", "share": 25}, "added_cations_1e14_per_cm2": {"Ra": 5.44, "Y": 1.81}, "method": "Learned potentials made this structure. NEP89 quenched the two films, and PET-MAD relaxed them, and then, with every mass set to 25 u, melted the middle of the stack at 5000 K, held it at 3200 K for 4.5 ps, cooled it to 1400 K in 9 ps and then to 100 K, and relaxed it. r²SCAN at 500 eV (PAW, Γ point, dipole correction) then relaxed it for up to 12 steps, towards 0.12 eV/Å. Atoms tagged 0 stayed where the potentials put them, and those tagged 2 moved as one body. The undoped stacks' and crystalline oxides' values were calculated beforehand in the DFT code, with the same PAW files. A threshold shift is the vacuum step of a blank, which is the same stack with a layer of HfO₂, less this stack's.", "check_against_measurements": "This method missed its check: for six elements, differences between mean shifts were 0.32 V off, where 0.25 was allowed and predicting no change gives 0.44. That supports a large change's direction, and not its size. The other quantities are unchecked. No measured shift was compared for Ra. Measured with Y alone, in other stacks: −0.14 V for 0.1 nm of its oxide, and −0.22 V for 0.7 nm (Zheng et al., IEEE Transactions on Electron Devices, 2022).", "limits": "There is no silicon channel, gate metal or fixed charge, and the layer was put at the interface by hand. The potentials have no explicit long-range electrostatics. PET-MAD's energies favour large dipoles more than r²SCAN's do, so it probably exaggerates differences between layers. The slab's free faces can set its gap. The melt's height is fixed by an assumed volume for each oxide, which the added thickness mostly repeats.", "note": "This is one small glass. Its step scatters from glass to glass by 0.6 to 1.2 V, depending on the layer, so only the mean of many is a prediction. A state's shares are as the DFT code divides it among the atoms, and another division would give other shares.", "zero_of_the_shifts": "The blank only adds HfO₂ to HfO₂, which should shift nothing, yet its vacuum step lies 0.26 ± 0.05 V from that of the stack with no layer, for an unknown cause. So the zero of these shifts is unsure by about that much, and those from the blank were mostly more negative than the measured ones.", "threshold_shift_of_all_cells_V": {"mean": -0.952, "standard_error": 0.089, "cells": 128, "mean_from_the_stack_with_no_layer": -0.687}, "r2SCAN": {"vacuum_step_hafnia_less_silica_eV": -1.202, "slab_gap_eV": 4.057, "highest_filled_state_shares": {"O": 0.95, "Si": 0.0, "Hf": 0.03, "Ra": 0.02, "Y": 0.0}, "lowest_empty_state_shares": {"O": 0.51, "Si": 0.01, "Hf": 0.41, "Ra": 0.06, "Y": 0.0}, "threshold_shift_V": -0.137, "largest_force_left_eV_per_angstrom": 0.104, "dopants": {"Ra": {"effective_coordination_number": 6.47, "oxygen_bond_angstrom": 2.862, "share_of_its_oxygens_on_Si": 0.35, "share_of_its_oxygens_on_Hf": 0.76}, "Y": {"effective_coordination_number": 4.42, "oxygen_bond_angstrom": 2.259, "share_of_its_oxygens_on_Si": 0.89, "share_of_its_oxygens_on_Hf": 0.22}}, "Si_O_Si_bridges": 42, "oxygens_on_one_Si": 12, "O_O_bonds": 0}, "structure_from_the_learned_potentials": {"cell_angstrom": [10.5, 10.5, 30.0], "elements": "O Si O O O O Si O O O Si O O O Si O O Si O Si O Si O O O Si O Si Si O Si Si O O O O Si O O O O O Si O O O O O Si Si Si Si O O O O O O O O Si O O Si Si Si O O Si O Si O Hf O O O Hf Hf Hf O O O Hf Hf O O O Hf Hf O O Hf O O O O Hf O O Hf Hf Hf O O O O O O Hf O Hf O O O O O Hf O Hf Hf O Hf O Hf O O O O O O Hf O Hf O O O O O Hf Hf O O O O Ra Ra O O Y O O Ra Ra O O O O Ra O Y Ra", "tags": "10101111011001011011101010001011110111000010000100101010010000010110110022222221112212211212111112211222112221112121212121212121221122121211121111111111111111111", "positions_angstrom": [[5.756, 4.694, 14.501], [9.276, 6.598, 8.825], [3.485, 8.149, 11.046], [2.996, 5.014, 5.108], [9.297, 10.273, 9.684], [6.689, 9.41, 9.998], [0.159, 4.843, 13.41], [3.144, 10.47, 14.055], [1.563, 6.036, 6.839], [8.549, 6.104, 10.202], [3.103, 9.635, 10.483], [9.256, 2.443, 7.392], [2.486, 1.594, 8.832], [7.654, 0.876, 11.374], [8.118, 1.306, 7.281], [10.039, 10.311, 12.133], [4.254, 4.427, 12.329], [5.619, 5.34, 8.379], [0.462, 1.655, 10.487], [0.094, 0.089, 10.605], [0.781, 1.048, 14.396], [3.418, 9.474, 7.362], [3.832, 0.205, 11.424], [8.483, 7.932, 8.306], [5.806, 2.421, 13.167], [4.455, 5.193, 5.811], [5.246, 6.572, 5.448], [1.819, 4.564, 6.175], [5.715, 4.048, 13.024], [4.248, 5.209, 7.468], [2.362, 1.38, 14.311], [1.491, 2.592, 9.65], [10.475, 6.193, 14.242], [9.537, 4.869, 12.249], [0.328, 7.123, 8.771], [7.825, 9.77, 13.416], [8.615, 0.43, 12.603], [2.351, 3.446, 10.726], [0.644, 3.569, 8.679], [4.739, 2.2, 7.525], [10.146, 8.079, 6.397], [4.772, 8.794, 6.786], [8.217, 5.657, 11.731], [6.522, 4.073, 7.86], [7.016, 1.912, 6.247], [3.622, 9.763, 8.964], [6.17, 6.789, 7.906], [6.932, 4.739, 12.09], [5.922, 2.996, 6.769], [5.887, 7.631, 6.533], [7.672, 0.157, 9.857], [8.675, 8.676, 6.881], [9.418, 1.782, 16.118], [8.685, 10.321, 6.93], [1.43, 9.688, 10.511], [0.257, 4.085, 6.072], [2.465, 3.141, 6.696], [5.747, 8.375, 12.919], [2.119, 8.528, 7.215], [7.323, 1.287, 8.696], [10.026, 3.853, 7.526], [3.101, 0.407, 6.629], [5.366, 3.873, 5.509], [7.283, 8.201, 13.417], [0.922, 7.451, 7.278], [10.005, 2.034, 14.681], [7.952, 7.169, 12.34], [9.201, 5.213, 7.926], [2.783, 3.796, 12.232], [5.409, 5.613, 9.929], [3.167, 1.871, 7.377], [7.318, 8.254, 6.043], [9.702, 2.507, 23.363], [8.347, 9.51, 24.823], [3.097, 6.006, 24.833], [8.347, 6.006, 24.824], [9.715, 6.005, 23.356], [7.046, 4.254, 24.462], [9.715, 9.508, 23.354], [0.123, 8.053, 18.93], [10.03, 2.423, 21.34], [7.926, 3.17, 18.195], [1.8, 7.756, 24.463], [7.052, 7.757, 24.454], [7.476, 5.352, 19.836], [8.289, 0.77, 22.873], [5.897, 2.509, 24.891], [9.245, 6.651, 15.865], [3.897, 9.296, 19.574], [3.039, 4.249, 22.882], [0.108, 5.75, 17.255], [1.792, 0.758, 24.47], [8.241, 7.097, 17.653], [7.62, 0.461, 19.628], [4.96, 4.37, 18.959], [5.177, 9.779, 21.041], [3.822, 10.313, 16.212], [0.645, 2.507, 24.892], [5.568, 4.254, 23.078], [6.428, 1.007, 21.16], [0.817, 4.192, 20.94], [4.463, 6.007, 23.36], [0.319, 4.254, 23.08], [5.907, 6.012, 24.883], [3.008, 5.924, 17.41], [7.432, 2.73, 20.912], [3.051, 7.759, 22.878], [5.567, 0.761, 23.078], [4.451, 2.508, 23.369], [10.132, 9.486, 21.268], [0.984, 0.84, 20.895], [2.189, 5.132, 19.94], [5.908, 9.505, 24.884], [2.68, 2.5, 13.216], [5.578, 7.758, 23.066], [1.68, 4.886, 12.797], [7.046, 0.76, 24.462], [4.842, 5.858, 21.186], [4.462, 9.508, 23.362], [8.714, 5.066, 18.251], [3.088, 2.51, 24.851], [0.861, 7.96, 20.741], [8.29, 4.248, 22.874], [3.849, 6.016, 19.343], [0.656, 6.01, 24.887], [10.453, 6.123, 21.242], [3.096, 9.51, 24.834], [4.984, 2.392, 21.214], [0.319, 0.761, 23.079], [3.038, 0.77, 22.884], [1.453, 7.316, 17.494], [0.178, 8.15, 16.103], [1.794, 4.254, 24.469], [8.339, 2.509, 24.842], [4.072, 0.139, 18.157], [0.33, 7.757, 23.07], [1.934, 2.502, 20.465], [8.302, 7.759, 22.869], [8.866, 2.174, 19.604], [5.98, 4.216, 20.66], [10.468, 0.948, 19.159], [0.655, 9.504, 24.886], [2.198, 9.758, 20.63], [2.531, 7.695, 19.381], [6.748, 2.658, 15.956], [1.894, 8.094, 13.441], [5.031, 7.727, 18.919], [2.93, 1.684, 15.816], [5.263, 0.289, 13.004], [7.674, 7.668, 14.885], [8.217, 4.946, 16.24], [9.17, 9.89, 17.356], [5.494, 6.687, 16.222], [0.033, 3.544, 14.374], [5.536, 10.432, 15.341], [8.848, 1.691, 13.572], [2.925, 8.542, 16.375], [7.386, 7.891, 20.314], [10.135, 3.956, 19.302], [5.569, 7.648, 10.607], [1.943, 3.362, 17.76]]}, "structure_after_r2SCAN": {"cell_angstrom": [10.5, 10.5, 30.0], "elements": "O Si O O O O Si O O O Si O O O Si O O Si O Si O Si O O O Si O Si Si O Si Si O O O O Si O O O O O Si O O O O O Si Si Si Si O O O O O O O O Si O O Si Si Si O O Si O Si O Hf O O O Hf Hf Hf O O O Hf Hf O O O Hf Hf O O Hf O O O O Hf O O Hf Hf Hf O O O O O O Hf O Hf O O O O O Hf O Hf Hf O Hf O Hf O O O O O O Hf O Hf O O O O O Hf Hf O O O O Ra Ra O O Y O O Ra Ra O O O O Ra O Y Ra", "tags": "10101111011001011011101010001011110111000010000100101010010000010110110022222221112212211212111112211222112221112121212121212121221122121211121111111111111111111", "positions_angstrom": [[5.703, 4.932, 14.492], [9.276, 6.598, 8.825], [3.542, 8.228, 11.079], [2.996, 5.014, 5.108], [9.355, 10.329, 9.696], [6.754, 9.49, 10.143], [0.225, 5.082, 13.398], [3.255, 10.794, 14.059], [1.563, 6.036, 6.839], [8.571, 6.158, 10.21], [3.152, 9.695, 10.51], [9.256, 2.443, 7.392], [2.486, 1.594, 8.832], [7.791, 1.126, 11.301], [8.118, 1.306, 7.281], [10.061, 10.428, 12.17], [4.268, 4.644, 12.265], [5.619, 5.34, 8.379], [0.519, 1.726, 10.536], [0.139, 0.161, 10.64], [0.851, 1.262, 14.322], [3.418, 9.474, 7.362], [3.872, 0.31, 11.398], [8.483, 7.932, 8.306], [5.846, 2.652, 13.13], [4.455, 5.193, 5.811], [5.246, 6.572, 5.448], [1.819, 4.564, 6.175], [5.69, 4.273, 13.028], [4.248, 5.209, 7.468], [2.424, 1.669, 14.303], [1.532, 2.639, 9.661], [10.577, 6.451, 14.212], [9.519, 5.039, 12.323], [0.328, 7.123, 8.771], [7.749, 10.03, 13.298], [8.662, 0.66, 12.582], [2.402, 3.564, 10.658], [0.644, 3.569, 8.679], [4.739, 2.2, 7.525], [10.146, 8.079, 6.397], [4.772, 8.794, 6.786], [8.239, 5.844, 11.768], [6.522, 4.073, 7.86], [7.016, 1.912, 6.247], [3.622, 9.763, 8.964], [6.17, 6.789, 7.906], [6.898, 5.032, 12.125], [5.922, 2.996, 6.769], [5.887, 7.631, 6.533], [7.728, 0.227, 9.9], [8.675, 8.676, 6.881], [9.534, 2.065, 16.103], [8.685, 10.321, 6.93], [1.47, 9.754, 10.57], [0.257, 4.085, 6.072], [2.465, 3.141, 6.696], [5.765, 8.488, 12.969], [2.119, 8.528, 7.215], [7.323, 1.287, 8.696], [10.026, 3.853, 7.526], [3.101, 0.407, 6.629], [5.366, 3.873, 5.509], [7.325, 8.424, 13.368], [0.922, 7.451, 7.278], [10.1, 2.265, 14.654], [8.033, 7.4, 12.292], [9.201, 5.213, 7.926], [2.799, 4.02, 12.157], [5.402, 5.646, 9.915], [3.167, 1.871, 7.377], [7.318, 8.254, 6.043], [9.925, 3.067, 23.364], [8.57, 10.07, 24.824], [3.32, 6.566, 24.834], [8.57, 6.566, 24.826], [9.938, 6.565, 23.357], [7.268, 4.814, 24.463], [9.938, 10.068, 23.356], [0.259, 8.532, 18.913], [10.196, 2.945, 21.347], [8.044, 3.637, 18.211], [2.023, 8.316, 24.464], [7.275, 8.317, 24.456], [7.698, 5.847, 19.871], [8.512, 1.33, 22.874], [6.12, 3.069, 24.892], [9.376, 7.046, 15.826], [4.048, 9.793, 19.591], [3.262, 4.809, 22.883], [0.252, 6.182, 17.248], [2.015, 1.318, 24.471], [8.366, 7.513, 17.61], [7.757, 0.968, 19.631], [5.183, 4.943, 18.909], [5.312, 10.306, 21.072], [3.914, 10.696, 16.212], [0.868, 3.067, 24.894], [5.791, 4.814, 23.079], [6.545, 1.548, 21.13], [0.963, 4.729, 20.911], [4.686, 6.567, 23.362], [0.542, 4.814, 23.081], [6.13, 6.572, 24.884], [3.138, 6.395, 17.43], [7.599, 3.241, 20.937], [3.274, 8.319, 22.88], [5.79, 1.321, 23.08], [4.673, 3.068, 23.371], [10.292, 10.034, 21.269], [1.144, 1.378, 20.872], [2.348, 5.661, 19.954], [6.131, 10.065, 24.886], [2.715, 2.758, 13.175], [5.8, 8.318, 23.068], [1.683, 5.107, 12.669], [7.268, 1.32, 24.463], [5.044, 6.395, 21.176], [4.685, 10.068, 23.364], [8.85, 5.523, 18.224], [3.311, 3.07, 24.852], [1.008, 8.508, 20.717], [8.512, 4.808, 22.875], [4.005, 6.536, 19.332], [0.878, 6.57, 24.888], [10.617, 6.67, 21.256], [3.319, 10.07, 24.836], [5.137, 2.956, 21.202], [0.542, 1.321, 23.08], [3.26, 1.33, 22.885], [1.578, 7.753, 17.485], [0.3, 8.541, 16.036], [2.017, 4.814, 24.47], [8.562, 3.069, 24.843], [4.194, 0.588, 18.149], [0.552, 8.317, 23.071], [2.092, 3.038, 20.476], [8.525, 8.319, 22.87], [9.023, 2.677, 19.608], [6.173, 4.765, 20.623], [10.637, 1.478, 19.148], [0.878, 10.064, 24.887], [2.345, 10.28, 20.654], [2.671, 8.202, 19.408], [6.908, 3.0, 15.925], [1.693, 8.609, 13.532], [5.169, 8.253, 18.907], [2.923, 2.021, 15.815], [5.309, 0.508, 13.004], [7.809, 7.971, 14.826], [8.362, 5.347, 16.215], [9.254, 10.265, 17.483], [5.637, 6.977, 16.208], [0.141, 3.774, 14.354], [5.623, 10.761, 15.331], [8.917, 1.901, 13.568], [2.994, 8.957, 16.357], [7.525, 8.389, 20.35], [10.277, 4.447, 19.297], [5.582, 7.679, 10.715], [2.046, 3.834, 17.726]]}, "run_times": ["melt and quench of 2 cells with the learned potential PET-MAD, 64 runs (161 atoms): 4,298 to 8,013 s each on 4 vCPUs (AMD EPYC).", "r²SCAN relaxation, 128 runs (161 atoms): 317 to 2,439 s each on 16 vCPUs (AMD EPYC, Intel Xeon).", "HSE06 single point, 4 runs (161 atoms): 705 to 939 s each on 16 vCPUs (AMD EPYC, Intel Xeon)."]}